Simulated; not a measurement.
{"defect": "Si in place of C (an antisite)", "place": "6.4 Å into the 4H-SiC from interface 1, the Si face, (0001), of 4H-SiC under SiO₂", "stack": "SiO₂ on the polar faces of 4H-SiC (model 3)", "series": ["Si on the C site of 4H-SiC in a stack of SiO₂ on the polar faces of 4H-SiC (model 3), by its depth at interface 1, the Si face, (0001), of 4H-SiC under SiO₂"], "model": "The clean cell has 280 atoms and is 11.1 × 11.1 Å in the plane. It repeats 15 Å of 4H-SiC and 12 Å of amorphous SiO₂, with no vacuum. In the plane the 4H-SiC has r²SCAN's lattice constant (a = 3.078 Å). The film is one small, fully bonded network of about 2.2 g/cm³, which stands in for the glass. Interface 1 has 11 Si–O bonds to the film, with one C adatom on a hollow between three Si (the H3 site). Interface 2 has six C–Si and three C–O bonds to the film. The cell is one of 48 networks that were annealed by switching bonds under a model of springs, with eight H atoms on chosen sorts of site. The learned potential PET-MAD relaxed the lowest, and r²SCAN chose among eight for a low energy, a clean gap, a small field in the channel and a usual density. The cell was aged until 47 anneals and pushes with PET-MAD proposed nothing that r²SCAN put 0.01 eV lower. r²SCAN then relaxed its atoms and its period. A real interface has many local structures, and this is only one.", "method": "Plane-wave PAW DFT in our DFT code, with waves that fade out about a cutoff of 510 eV and end at 561, the one k-point (¼, ¼, ¼) and 0.01 eV of Gaussian smearing. The meta-GGA r²SCAN and the screened hybrid HSE06 each relaxed all the atoms, at a fixed lattice. The learned potential PET-MAD, which knows no charge, relaxed 50 starts near this site and proposed 10 forms. Rough neutral single points, and then the relaxed states' orbitals, suggested which charges could be stable with the Fermi level between about -0.3 and 3.4 eV on HSE06's scale below. No charge past ±4 was tried, nor past ±2 in a cell that differs from the clean one only by an O atom or an added H. r²SCAN relaxed the likeliest forms, and some that were built by rule, with the charge +4, +3, +2, +1 or 0. In each charge that it held, it also relaxed any new form among the lowest two that another learned potential found from those forms and 32 or more distortions. That search had two rounds, whose starts and forms are counted together, repeats included. The second had more and other distortions, and handed up to twice as many forms to r²SCAN. HSE06 relaxed the lowest of them and further starts, with the charge +2, +1 or 0. Each charge's lowest state was then solved again, in every functional, with a free spin and a search for lower electronic states. A charge counts only if it stays at the defect. Its periodic images are removed by this study's own solution of Komsa and Pasquarello's model, with a Gaussian charge and a fitted dipole between layers of calculated permittivity, lined up at the far atoms. As a check, HSE06 relaxed each state again in a cell of twice the area, without that search. A layer's band edges are calculated apart, in the same functional on a k-mesh, and lined up by the potential at its inner atoms. They are the bulk material's, and lack a thin layer's confinement, though a monolayer's are those of the lone sheet. A crystal's have r²SCAN's shift from spin–orbit coupling, which nothing else has, and a glass's lie in the tails of its bands. No energy has vibrations or temperature.", "known_errors": "Against 10 measured levels of dangling bonds at Si and SiC under SiO₂, HSE06 was 0.58 eV off on average (28% of the gap). That failed our check, as it did no better between like cases than predicting no change. On Si its +1/0 levels were on average 0.31 eV too low (28%), and its 0/−1 levels 0.13 eV too high (12%). On SiC those of a C adatom over a second-layer C, which may not be the measured centre, were 2.01 eV too high (62%). On the hollow site, which was tried afterwards, its +1/0 level was 0.43 eV too low (13%), and its 0/−1 level 0.92 eV too high (28%). Against 46 measured levels of main-group defects in bulk crystals, placed in the middle of such stacks' channels, HSE06 gave a value for 43, and was 0.13 eV off on average (7% of the gap). That missed our marks, but beat predicting no change between like cases. Against 24 measured levels of transition metals placed likewise, HSE06 was 0.18 eV off on average (13% of the gap). That passed our check. Against 9 measured levels in insulators, which are less surely assigned, HSE06 gave a value for 7, and was 0.54 eV off on average (8% of the insulator's calculated gap), mostly too low. That missed our marks, but beat predicting no change between like cases. Against 36 measured valence offsets at insulators, HSE06 was 0.73 eV off on average (36% of their size), mostly too low. That missed our marks, but beat predicting no change between like cases. HSE06's isotropic hyperfine couplings were a median of 22% from 9 measured ones. That missed our marks, but beat predicting no change between like cases. This stack's HSE06 barrier for holes from 4H-SiC into amorphous SiO₂, at its (0001) face, is 0.30 eV (11%) under the median of 4 laboratories' measurements, which span 1.1 eV. This stack's HSE06 barrier for electrons from the valence edge of 4H-SiC into amorphous SiO₂, at its (0001) face, is 1.05 eV (18%) under one laboratory's measurement. A 4×4 k-mesh moved r²SCAN's formation energies of seven defects by up to 0.03 eV (about 1%) in a stack on Si that is 12 Å wide, and a Si vacancy's by 0.18 eV (about 5%) in one of 11 Å. The search for forms had one round unless the method says two, and it can miss a lower one, above all in a glass. After one round, a harder search put some charge over 0.1 eV lower in r²SCAN in 18 of 70 random defects, by 0.55 eV on average (19% of those formation energies) and up to 1.3. After two, a third round did so in 8 of 50 others, by 0.47 eV on average (23% of those formation energies) and up to 1.0. A state with fewer than two unpaired electrons had our DFT code's light search for lower electronic states, and its standard one lowered none of 180 such states. In 139 defects, VASP's r²SCAN levels on the same structures differed by 0.02 eV on average (0.8% of the first layer's HSE06 gap).", "notes": ["At a level outside the gap of 4H-SiC, one of the two charges would in time give its carrier to those bands. It stays at the defect here, since this thin cell's gap is wider or its own atoms hold it."], "conventions": "Edges, levels and orbitals count from each functional's own valence edge of 4H-SiC, where that layer comes nearest to the defect. A formation energy has the Fermi level there, and exchanges atoms with Si and graphite. A solid element has its r²SCAN structure, a dense k-mesh, and no spin unless it's Cr, Mn, Fe, Co or Ni. Atoms keep their numbers in the clean stack. The near atoms' places count from the defect's centre, with z across the layers. Each is at its periodic image nearest that, so a bond may cross the cell's edge. An IAO charge is an atom's charge in our DFT code's intrinsic atomic orbitals. A distortion includes any shift of whole layers against each other, which so small a cell can exaggerate.", "the_site_in_the_clean_stack_in_HSE06": {"atoms": [{"atom": "C98", "bonds_angstrom": ["Si 1.884", "Si 1.885", "Si 1.892", "Si 1.896"], "bond_angles_degrees": [108.4, 109.2, 109.5, 109.7, 109.8, 110.2], "iao_charge": -1.06}]}, "band_edges_eV": {"HSE06": {"4H-SiC": {"valence": 0.0, "conduction": 3.13}, "amorphous SiO₂": {"valence": -2.43, "conduction": 5.04}}, "HISS": {"4H-SiC": {"valence": 0.0, "conduction": 3.67}, "amorphous SiO₂": {"valence": -2.8, "conduction": 5.74}}, "TASK": {"4H-SiC": {"valence": 0.0, "conduction": 2.96}, "amorphous SiO₂": {"valence": -2.2, "conduction": 6.29}}, "r²SCAN": {"4H-SiC": {"valence": 0.0, "conduction": 2.6}, "amorphous SiO₂": {"valence": -2.0, "conduction": 4.37}}, "G₀W₀ from HSE06, in the bulk crystal, on HSE06's scale, with no like correction to the defect's levels": {"known_error": "G₀W₀'s edges aren't shown to be better than the hybrids'. It has no vertex terms or vibrations, its gap of Si is 1.41 eV, or 26% over the 1.12 measured at room temperature, and a start from r²SCAN made seven crystals' gaps 6 to 15% narrower.", "4H-SiC": {"valence": -0.68, "conduction": 3.01}}}, "lowest held charges as the Fermi level rises through the gap of 4H-SiC": {"HSE06": ["+1", "0"], "HISS": ["+1", "0"], "TASK": ["+1", "0"], "r²SCAN": ["+1", "0"]}, "charge_transition_levels": [{"charges": "+2/+1", "eV": {"HSE06": -0.2, "HISS": -0.15, "TASK": -0.39, "r²SCAN": -0.27}, "against 4H-SiC": {"under the valence edge": ["HSE06", "HISS", "TASK", "r²SCAN"]}, "in_HSE06": {"both_charges_can_be_the_lowest": true, "mass_weighted_distortion_angstrom_root_u": 1.3, "from the edges of 4H-SiC, eV": {"over_valence": -0.2, "under_conduction": 3.34}, "from the edges of amorphous SiO₂, eV": {"over_valence": 2.23, "under_conduction": 5.24}, "at the fixed atoms of charge +2": {"vertical_level_eV": 0.13, "relaxation_energy_eV": 0.34}, "eV in a cell of twice the area": -0.26}}, {"charges": "+1/0", "eV": {"HSE06": 0.36, "HISS": 0.52, "TASK": 0.14, "r²SCAN": 0.13}, "against 4H-SiC": {"in the gap": ["HSE06", "HISS", "TASK", "r²SCAN"]}, "in_HSE06": {"both_charges_can_be_the_lowest": true, "mass_weighted_distortion_angstrom_root_u": 1.1, "from the edges of 4H-SiC, eV": {"over_valence": 0.36, "under_conduction": 2.77}, "from the edges of amorphous SiO₂, eV": {"over_valence": 2.79, "under_conduction": 4.68}, "at the fixed atoms of charge +1": {"vertical_level_eV": 0.75, "relaxation_energy_eV": 0.39}, "at the fixed atoms of charge 0": {"vertical_level_eV": 0.04, "relaxation_energy_eV": 0.32}, "eV in a cell of twice the area": 0.33}}], "U = E(q+1) + E(q−1) − 2E(q), in eV, by q": {"+1": {"HSE06": 0.56, "HISS": 0.67, "TASK": 0.53, "r²SCAN": 0.39}}, "charge_states": [{"charge": "+2", "formation_energy_eV": {"HSE06": 3.93, "HISS": 3.87, "r²SCAN": 4.35}, "in_HSE06": {"net_spin_moment_mu_B": 0, "atoms": [{"atom": "Si281", "bonds_angstrom": {"Si115": 2.175, "Si112": 2.177, "Si83": 2.201, "Si114": 2.362}, "bond_angles_degrees": [101.9, 105.2, 106.2, 112.4, 114.2, 115.4], "iao_charge": -0.01}], "new_bonds_angstrom": {"Si83–Si281": 2.2, "Si112–Si281": 2.18, "Si114–Si281": 2.36, "Si115–Si281": 2.18}, "largest_move_of_a_host_atom_angstrom": {"within 5 Å": 0.36, "beyond": 0.06}, "localised_orbitals": [{"eV": 0.04, "spin": "both", "filling": 0.0, "share_on_the_near_atoms": 0.68, "largest_shares": {"Si281": 0.22, "Si114": 0.12, "C129": 0.07, "C68": 0.06}}], "included_correction_for_periodic_images_eV": 0.28, "near_atoms_angstrom": {"Si281": [-0.08, 0.07, -0.02], "Si115": [0.55, 1.99, 0.79], "Si112": [-1.97, -0.6, 0.82], "Si83": [0.08, -0.07, -2.21], "Si114": [1.56, -1.47, 0.69], "C129": [1.29, -1.21, 2.46], "C68": [-1.26, 1.22, -2.49], "Si143": [-0.03, 0.04, 3.1], "C95": [-3.02, 0.75, 0.06], "C97": [0.85, -3.0, -0.01], "C101": [-0.86, 3.0, 0.06], "C100": [3.05, -0.72, 0.0], "C94": [-2.18, -2.27, 0.04], "C71": [1.8, 0.49, -2.56], "C65": [-0.42, -1.81, -2.58], "C103": [2.22, 2.28, 0.04], "C130": [0.47, 1.79, 2.62]}}, "change of HSE06's formation energy in a cell of twice the area, eV": 0.08, "higher_forms_without_the_electronic_search": {"r²SCAN": [{"eV_higher": 0.03, "net_spin_moment_mu_B": 0, "new_bonds_angstrom": {"Si83–Si281": 2.17, "Si112–Si281": 2.17, "Si114–Si281": 2.25, "Si115–Si281": 2.17}}]}}, {"charge": "+1", "formation_energy_eV": {"HSE06": 3.73, "HISS": 3.72, "r²SCAN": 4.09}, "in_HSE06": {"net_spin_moment_mu_B": 1, "atoms": [{"atom": "Si281", "bonds_angstrom": {"Si115": 2.172, "Si112": 2.172, "Si83": 2.175, "Si114": 2.248}, "bond_angles_degrees": [105.9, 106.6, 107.7, 110.7, 112.2, 113.3], "iao_charge": -0.13}], "new_bonds_angstrom": {"Si83–Si281": 2.17, "Si112–Si281": 2.17, "Si114–Si281": 2.25, "Si115–Si281": 2.17}, "largest_move_of_a_host_atom_angstrom": {"within 5 Å": 0.32, "beyond": 0.05}, "hirshfeld_spins": {"Si281": 0.23, "Si114": 0.14, "C129": 0.07, "C97": 0.06}, "hyperfine_couplings_MHz": [{"atom": "Si281", "isotope": "Si-29", "isotropic": -4.7, "principal_values": [-99.9, 42.4, 43.4]}, {"atom": "Si114", "isotope": "Si-29", "isotropic": -5.6, "principal_values": [-58.4, 20.6, 20.9]}, {"atom": "C129", "isotope": "C-13", "isotropic": 13.5, "principal_values": [4.1, 4.7, 31.6]}, {"atom": "C97", "isotope": "C-13", "isotropic": 12.5, "principal_values": [5.3, 5.6, 26.7]}], "localised_orbitals": [{"eV": 0.58, "spin": "down", "filling": 0.0, "share_on_the_near_atoms": 0.75, "largest_shares": {"Si281": 0.23, "Si114": 0.14, "C129": 0.07, "C97": 0.05}}], "included_correction_for_periodic_images_eV": 0.07, "near_atoms_angstrom": {"Si281": [-0.03, 0.03, -0.01], "Si83": [0.04, -0.04, -2.18], "Si115": [0.54, 1.97, 0.77], "Si112": [-1.95, -0.59, 0.8], "Si114": [1.52, -1.43, 0.7], "Si143": [0.0, 0.02, 3.09], "C129": [1.32, -1.24, 2.51], "C68": [-1.29, 1.25, -2.54], "C95": [-3.03, 0.75, 0.06], "C101": [-0.86, 3.0, 0.05], "C97": [0.87, -3.02, 0.01], "C94": [-2.18, -2.27, 0.04], "C71": [1.78, 0.5, -2.56], "C100": [3.07, -0.74, 0.01], "C65": [-0.42, -1.79, -2.57], "C103": [2.21, 2.27, 0.04], "C130": [0.47, 1.78, 2.61]}}, "change of HSE06's formation energy in a cell of twice the area, eV": 0.03}, {"charge": "0", "formation_energy_eV": {"HSE06": 4.09, "HISS": 4.24, "r²SCAN": 4.21}, "in_HSE06": {"net_spin_moment_mu_B": 0, "atoms": [{"atom": "Si281", "bonds_angstrom": {"Si83": 2.152, "Si114": 2.153, "Si115": 2.159, "Si112": 2.161}, "bond_angles_degrees": [108.5, 108.6, 108.9, 109.3, 110.2, 111.3], "iao_charge": -0.28}], "new_bonds_angstrom": {"Si83–Si281": 2.15, "Si112–Si281": 2.16, "Si114–Si281": 2.15, "Si115–Si281": 2.16}, "largest_move_of_a_host_atom_angstrom": {"within 5 Å": 0.29, "beyond": 0.05}, "localised_orbitals": [{"eV": 0.22, "spin": "both", "filling": 1.0, "share_on_the_near_atoms": 0.65, "largest_shares": {"Si281": 0.17, "Si114": 0.1, "C97": 0.05, "C129": 0.05}}], "included_correction_for_periodic_images_eV": 0.0, "near_atoms_angstrom": {"Si281": [0.0, 0.0, 0.0], "Si83": [0.01, 0.0, -2.15], "Si114": [1.48, -1.4, 0.7], "Si115": [0.51, 1.96, 0.74], "Si112": [-1.94, -0.56, 0.78], "Si143": [0.02, 0.0, 3.08], "C94": [-2.16, -2.26, 0.04], "C95": [-3.04, 0.76, 0.06], "C68": [-1.3, 1.26, -2.56], "C129": [1.34, -1.26, 2.54], "C101": [-0.87, 3.02, 0.05], "C71": [1.77, 0.5, -2.55], "C65": [-0.42, -1.78, -2.57], "C103": [2.21, 2.26, 0.04], "C97": [0.89, -3.04, 0.02], "C130": [0.47, 1.77, 2.6], "C100": [3.1, -0.76, 0.03]}}, "change of HSE06's formation energy in a cell of twice the area, eV": 0.0}], "to_add_to_HSE06's_formation_energies_eV": {"with Si from 4H-SiC that is in equilibrium with the element C": 0.55, "with C from 4H-SiC that is in equilibrium with the element Si": -0.55}, "charges_tried_and_not_held": {"r²SCAN": {"+4": "a hole lay in the stack's own filled states, wholly or in part", "+3": "a hole lay in the stack's own filled states, wholly or in part"}}, "agreement_of_the_functionals": {"formation_energies_of_one_sign": "3 of 3"}, "run_times": ["r²SCAN relaxation in our DFT code, 19 runs (280 atoms): 40 to 1,649 s each on 16 vCPUs (AMD EPYC, Intel Xeon).", "search of the defect's forms with the learned potential PET-MAD, 2 runs (280 atoms): 254 to 307 s each on 16 vCPUs (AMD EPYC, Intel Xeon).", "r²SCAN single point with a search for lower states in our DFT code, 4 runs (280 atoms): 90 to 1,811 s each on 16 vCPUs (AMD EPYC, AMD EPYC 9755, Intel Xeon).", "r²SCAN rough single points on the proposed forms in our DFT code, 4 runs (280 atoms): 27 to 210 s each on 16 vCPUs (AMD EPYC, AMD EPYC 9755, Intel Xeon).", "relaxations with a learned potential, and not DFT, 6 runs (280 atoms): 7 to 12 s each on one shared H100.", "HSE06 relaxation in our DFT code, 4 runs (280 atoms): 263 to 1,258 s each on 16 vCPUs (AMD EPYC, AMD EPYC 9755, Intel Xeon 6975P-C).", "HSE06 single point with a search for lower states in our DFT code (280 atoms): 31 s on one H200.", "HSE06 single point with a search for lower states in our DFT code, 6 runs (280 atoms): 642 to 1,351 s each on 32 vCPUs (AMD EPYC, Intel Xeon).", "HISS single point with a search for lower states in our DFT code, 3 runs (280 atoms): 646 to 1,374 s each on 32 vCPUs (AMD EPYC, Intel Xeon).", "HISS single point with a search for lower states in our DFT code (280 atoms): 70 s on one H200.", "TASK single point with a search for lower states in our DFT code, 4 runs (280 atoms): 89 to 341 s each on 16 vCPUs (AMD EPYC, Intel Xeon).", "HSE06 relaxation in our DFT code (560 atoms): 70 s on one H200.", "HSE06 relaxation in our DFT code, 3 runs (560 atoms): 30 to 75 s each on one H100."]}